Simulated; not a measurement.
{"formula": "KCd2P3O10", "space_group": "P2_1/m", "property": "refractive index and optical absorption", "method": {"name": "r²SCAN by independent particles, moved to HSE06's gap, without excitons, local fields, phonons or spin–orbit coupling", "program": "dft", "known_error": "In our tests on 54 crystals with direct gaps over 1.2 eV, it missed the refractive index measured below the gap by 3% on average, while Abbe numbers were about a quarter too high, and absorption near the edge was often only half the measured."}, "notes": ["The remaining notes are on the crystal's structure and ground state.", "The gap in r²SCAN is typically 20 to 30% too narrow, by our tests."], "structure": {"cell": {"a": 5.366, "b": 12.057, "c": 6.762, "beta": 106.84}, "sites": [["K", "2e", 0.2476, 0.25, 0.0184], ["Cd", "4f", 0.3461, 0.5967, 0.31], ["P", "2e", 0.0717, 0.25, 0.4949], ["P", "4f", 0.2065, 0.565, 0.7832], ["O", "2e", 0.3535, 0.25, 0.6209], ["O", "2e", 0.8718, 0.25, 0.6112], ["O", "4f", 0.0348, 0.1458, 0.3471], ["O", "4f", 0.0744, 0.0429, 0.7997], ["O", "4f", 0.3278, 0.6257, 0.9828], ["O", "4f", 0.3964, 0.5572, 0.6519]], "relaxed_in": "r²SCAN", "starting_structure": "a calculated one from the Open Quantum Materials Database"}, "values": {"refractive_index_at_long_wavelengths": 1.65, "electronic_permittivity": 2.72, "refractive_index_at_589_nm": 1.66, "refractive_index_at_589_nm_by_polarisation": {"along b": 1.66, "at 43° from a": 1.66, "at 26° from c": 1.67}, "birefringence_at_long_wavelengths": 0.013, "birefringence_at_589_nm": 0.014, "abbe_number": 70, "onset_of_direct_absorption_at_1_per_μm_eV": 6.36, "onset_above_band_gap_eV": 0.89, "onset_of_direct_absorption_at_10_per_μm_eV": 7.23, "direct_absorption_at_589_nm_per_μm": 0, "efficiency_of_an_ideal_solar_cell_0.5_μm_thick_by_direct_absorption_percent": 0.0}, "ground_state": {"method": "r²SCAN", "program": "dft", "energy_above_hull_meV_per_atom": 0, "magnetic_order": "none"}, "notes_on_the_results": {"notes": ["Every transition is moved up by 1.20 eV, which makes the least direct gap 5.47 eV, as in HSE06. That is also its band gap.", "The transition across r²SCAN's least direct gap, at Γ, is forbidden or nearly so: its Kane energy 2|p|²/m is under 0.01 eV. The first transition at that point whose mean Kane energy is 1 eV or more lies 1.22 eV higher.", "Direct absorption that is under 1 per μm, but can still matter in a thick piece, begins at the least direct gap of 5.47 eV.", "Some polarisation reaches 1 per μm at 6.02 eV, and at 6.62 eV all of them do, a spread of 0.60 eV. The first polarisation lies along b and the last nearly perpendicular to the bc plane, 90° apart.", "Up to 12 eV, the mean ε₂, smoothed by 0.1 eV, has a peak of 3.1 at 11.3 eV.", "The onsets share the error of HSE06's gap. In our tests on crystals other than halides to which it gave 4 to 6 eV, HSE06 missed 14 measured band gaps by 0.4 eV on average, nearly always too narrow, and 28 edges of absorption by as much, either way."]}, "run_times": {"this_property": ["HSE06 single point with band energies (32 atoms, 12 k-points, bands at 7 k-points): 29 s on 16 vCPUs (Intel Xeon).", "r²SCAN single point with independent-particle optics (32 atoms, 40 k-points, 216 bands, k·p interpolation between the k-points): 46 s on 16 vCPUs (Intel Xeon).", "r²SCAN single point with independent-particle optics (32 atoms, 40 k-points, 1 k-point for the optics, 54 empty bands): 16 s on 16 vCPUs (Intel Xeon).", "Together these used 24 vCPU-minutes."]}}